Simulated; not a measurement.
{"material": "amorphous SiO₂/largely crystalline HfO₂ with an oxide layer of 75% Mg and 25% Pr", "family": "dipole layers between amorphous silica and largely crystalline hafnia", "design": {"dopant": "Mg", "codopant": "Pr", "share": 25}, "added_cations_1e14_per_cm2": {"Mg": 5.44, "Pr": 1.81}, "method": "Learned potentials made this structure. NEP89 quenched the two films, and PET-MAD relaxed them, and then, with every mass set to 25 u, melted the middle of the stack at 5000 K, held it at 3200 K for 4.5 ps, cooled it to 1400 K in 9 ps and then to 100 K, and relaxed it. r²SCAN in our DFT code at 500 eV (PAW, Γ point, dipole correction) then relaxed it for up to 12 steps, towards 0.12 eV/Å. Atoms tagged 0 stayed where the potentials put them, and those tagged 2 moved as one body. The undoped stacks' and crystalline oxides' values were calculated beforehand in our DFT code, with the same PAW files. A threshold shift is the vacuum step of a blank, which is the same stack with a layer of HfO₂, less this stack's. The learned potential is poor for open 4f shells, so it melted La in place of Pr, and only the DFT relaxation tells the two apart. There Pr is trivalent, with its 4f electrons held in the core, so their levels are left out of the gap.", "check_against_measurements": "This method missed its check: for six elements, differences between mean shifts were 0.32 V off, where 0.25 was allowed and predicting no change gives 0.44. That supports a large change's direction, and not its size. The other quantities are unchecked. No measured shift was compared for Pr.", "limits": "There is no silicon channel, gate metal or fixed charge, and the layer was put at the interface by hand. The potentials have no explicit long-range electrostatics. PET-MAD's energies favour large dipoles more than r²SCAN's do, so it probably exaggerates differences between layers. The slab's free faces can set its gap. The melt's height is fixed by an assumed volume for each oxide, which the added thickness mostly repeats.", "note": "This is one small glass. Its step scatters from glass to glass by 0.6 to 1.2 V, depending on the layer, so only the mean of many is a prediction. A state's shares are as our DFT code divides it among the atoms, and another division would give other shares.", "caution": "Some of these results are doubtful; see the notes after them.", "zero_of_the_shifts": "The blank only adds HfO₂ to HfO₂, which should shift nothing, yet its vacuum step lies 0.26 ± 0.05 V from that of the stack with no layer, for an unknown cause. So the zero of these shifts is unsure by about that much, and those from the blank were mostly more negative than the measured ones.", "threshold_shift_of_all_cells_V": {"mean": -0.412, "standard_error": 0.072, "cells": 128, "mean_from_the_stack_with_no_layer": -0.147}, "r2SCAN": {"vacuum_step_hafnia_less_silica_eV": -0.484, "slab_gap_eV": 4.205, "highest_filled_state_shares": {"Si": 0.0, "O": 0.95, "Hf": 0.04, "Mg": 0.0, "Pr": 0.0}, "lowest_empty_state_shares": {"Si": 0.05, "O": 0.45, "Hf": 0.05, "Mg": 0.04, "Pr": 0.41}, "threshold_shift_V": -1.024, "largest_force_left_eV_per_angstrom": 0.1, "dopants": {"Mg": {"effective_coordination_number": 4.02, "oxygen_bond_angstrom": 2.001, "share_of_its_oxygens_on_Si": 0.53, "share_of_its_oxygens_on_Hf": 0.47}, "Pr": {"effective_coordination_number": 7.21, "oxygen_bond_angstrom": 2.512, "share_of_its_oxygens_on_Si": 0.56, "share_of_its_oxygens_on_Hf": 0.62}}, "Si_O_Si_bridges": 40, "oxygens_on_one_Si": 16, "O_O_bonds": 0}, "structure_from_the_learned_potentials": {"cell_angstrom": [10.5, 10.5, 29.0], "elements": "Si O O O O O O Si O Si O O Si O Si Si O O O O O O O Si O Si Si Si O Si O O Si O Si O O O Si Si O O O O O O Si Si O O O O O O Si Si O O O O O Si Si O O O O Si O Si O Si O Hf Hf O Hf Hf Hf O O Hf Hf O O Hf Hf O Hf O O O O O O O Hf O Hf Hf O O O Hf O O O O O O Hf O O Hf O O O Hf O O O Hf O O O Hf O Hf O O O O O O O Hf Hf O Hf Hf O O O O Mg O Mg O Pr O O O O Mg O Mg Mg O Mg O Pr", "tags": "00010101010100010110011010101001110000010110100111100011001011001011111012222121222122121121212221111221221122111111122222211221112121211221211111111111111111111", "positions_angstrom": [[4.192, 7.309, 6.55], [10.113, 2.678, 7.226], [5.676, 0.878, 5.428], [4.081, 5.126, 12.642], [7.445, 2.252, 6.934], [0.912, 6.714, 19.704], [2.158, 2.069, 6.705], [5.142, 5.306, 14.063], [2.629, 6.923, 6.323], [1.8, 1.398, 12.759], [1.363, 6.406, 8.651], [6.305, 4.283, 13.865], [7.486, 5.762, 8.885], [6.693, 7.176, 8.772], [5.198, 10.013, 6.248], [8.36, 0.273, 10.078], [8.448, 8.192, 6.684], [7.803, 5.551, 10.472], [10.186, 6.632, 10.882], [10.499, 6.681, 6.283], [5.989, 3.708, 5.561], [3.764, 3.508, 10.402], [2.115, 5.507, 11.085], [3.377, 1.341, 7.501], [0.797, 9.421, 15.468], [1.363, 6.176, 7.023], [1.08, 8.293, 14.355], [5.959, 2.256, 6.311], [5.508, 6.862, 14.283], [1.162, 3.162, 7.387], [6.44, 9.789, 7.269], [10.032, 3.874, 13.67], [1.218, 6.726, 10.239], [9.56, 10.398, 11.097], [8.837, 1.728, 7.531], [5.156, 6.067, 6.191], [8.263, 9.516, 9.087], [6.666, 4.734, 7.931], [5.213, 7.354, 9.388], [0.254, 2.86, 14.707], [4.788, 8.552, 5.644], [6.009, 9.085, 12.993], [4.667, 6.005, 10.154], [4.737, 2.256, 7.411], [6.983, 0.124, 10.96], [1.644, 3.34, 8.942], [6.424, 5.077, 6.337], [4.224, 4.017, 16.726], [7.82, 8.106, 11.329], [0.431, 8.813, 12.885], [1.778, 2.574, 13.95], [8.926, 6.031, 8.201], [8.643, 1.626, 9.139], [3.774, 10.405, 6.917], [6.508, 9.119, 11.468], [8.615, 6.662, 11.423], [4.245, 7.67, 8.148], [7.83, 5.786, 5.836], [5.308, 8.553, 10.487], [1.404, 4.589, 6.7], [0.782, 3.962, 15.854], [9.898, 10.105, 12.648], [8.938, 6.659, 6.691], [8.978, 0.225, 6.919], [8.74, 9.865, 13.722], [2.813, 1.052, 8.998], [1.967, 8.07, 10.548], [2.566, 2.453, 9.926], [1.832, 2.12, 11.308], [3.718, 5.028, 11.011], [8.453, 6.36, 13.0], [8.029, 9.513, 7.477], [2.868, 4.153, 17.687], [9.602, 1.477, 23.145], [4.355, 9.31, 22.044], [0.856, 7.872, 23.568], [6.103, 1.475, 23.145], [8.959, 10.383, 15.749], [9.602, 6.726, 23.144], [7.861, 9.482, 19.824], [2.604, 8.194, 21.751], [7.852, 9.313, 22.047], [2.604, 6.723, 23.141], [4.384, 4.42, 19.972], [0.85, 5.431, 23.51], [0.854, 4.06, 22.042], [1.012, 2.951, 18.221], [7.848, 5.433, 23.517], [4.297, 8.194, 18.302], [0.765, 9.555, 19.827], [7.854, 2.626, 23.571], [2.843, 0.218, 12.856], [6.104, 2.946, 21.756], [4.309, 9.785, 19.839], [7.855, 7.875, 23.572], [4.353, 7.872, 23.57], [7.852, 4.063, 22.045], [0.878, 1.602, 19.796], [6.008, 5.635, 19.381], [7.782, 8.279, 17.96], [7.852, 1.547, 19.563], [2.604, 2.943, 21.75], [4.351, 2.622, 23.57], [10.006, 5.665, 16.305], [7.849, 0.184, 23.52], [9.592, 0.224, 21.56], [6.059, 9.662, 17.823], [2.608, 7.973, 13.82], [0.856, 2.622, 23.569], [2.599, 0.219, 21.559], [2.711, 5.577, 19.41], [7.72, 4.37, 19.776], [6.0, 7.15, 17.846], [2.366, 0.251, 19.411], [1.1, 4.195, 19.854], [9.782, 1.969, 17.922], [7.945, 8.544, 15.87], [0.854, 9.31, 22.043], [9.602, 8.198, 21.756], [6.099, 0.223, 21.56], [0.85, 0.181, 23.512], [4.353, 4.061, 22.042], [2.6, 5.469, 21.558], [5.528, 1.673, 18.284], [5.545, 4.531, 17.566], [6.104, 6.724, 23.144], [6.098, 5.472, 21.558], [6.261, 0.322, 19.517], [9.75, 7.157, 17.663], [8.341, 4.97, 15.811], [4.354, 0.181, 23.515], [10.048, 1.596, 15.337], [6.104, 8.197, 21.756], [2.549, 9.365, 17.938], [9.591, 5.473, 21.559], [5.417, 0.833, 16.472], [9.587, 0.531, 19.394], [9.603, 2.948, 21.756], [2.604, 1.474, 23.142], [9.637, 5.837, 19.516], [4.353, 5.43, 23.514], [7.894, 6.847, 19.442], [9.283, 9.861, 17.701], [4.373, 6.955, 19.84], [8.176, 4.615, 13.873], [0.28, 0.905, 12.972], [4.502, 8.615, 14.246], [3.971, 4.922, 15.247], [1.879, 5.138, 13.731], [9.924, 4.548, 17.985], [2.791, 6.898, 17.83], [7.34, 1.039, 16.022], [4.183, 9.943, 15.696], [2.36, 9.044, 12.054], [0.53, 6.806, 14.815], [2.326, 10.423, 16.293], [7.372, 7.887, 14.035], [4.497, 2.556, 16.063], [1.031, 8.102, 18.341], [2.245, 1.384, 17.661], [7.74, 3.125, 17.725]]}, "structure_after_r2SCAN": {"cell_angstrom": [10.5, 10.5, 29.0], "elements": "Si O O O O O O Si O Si O O Si O Si Si O O O O O O O Si O Si Si Si O Si O O Si O Si O O O Si Si O O O O O O Si Si O O O O O O Si Si O O O O O Si Si O O O O Si O Si O Si O Hf Hf O Hf Hf Hf O O Hf Hf O O Hf Hf O Hf O O O O O O O Hf O Hf Hf O O O Hf O O O O O O Hf O O Hf O O O Hf O O O Hf O O O Hf O Hf O O O O O O O Hf Hf O Hf Hf O O O O Mg O Mg O Pr O O O O Mg O Mg Mg O Mg O Pr", "tags": "00010101010100010110011010101001110000010110100111100011001011001011111012222121222122121121212221111221221122111111122222211221112121211221211111111111111111111", "positions_angstrom": [[4.192, 7.309, 6.55], [10.113, 2.678, 7.226], [5.676, 0.878, 5.428], [4.156, 5.041, 12.538], [7.445, 2.252, 6.934], [1.024, 6.624, 19.451], [2.158, 2.069, 6.705], [5.255, 5.172, 13.9], [2.629, 6.923, 6.323], [1.956, 1.348, 12.68], [1.363, 6.406, 8.651], [6.397, 4.14, 13.64], [7.486, 5.762, 8.885], [6.693, 7.176, 8.772], [5.198, 10.013, 6.248], [8.403, 0.268, 10.074], [8.448, 8.192, 6.684], [7.83, 5.522, 10.455], [10.232, 6.632, 10.838], [10.499, 6.681, 6.283], [5.989, 3.708, 5.561], [3.825, 3.499, 10.286], [2.156, 5.469, 11.059], [3.377, 1.341, 7.501], [0.907, 9.32, 15.299], [1.363, 6.176, 7.023], [1.179, 8.188, 14.193], [5.959, 2.256, 6.311], [5.635, 6.721, 14.125], [1.162, 3.162, 7.387], [6.44, 9.789, 7.269], [10.163, 3.81, 13.474], [1.269, 6.707, 10.236], [9.664, 10.38, 10.999], [8.837, 1.728, 7.531], [5.156, 6.067, 6.191], [8.263, 9.516, 9.087], [6.666, 4.734, 7.931], [5.213, 7.354, 9.388], [0.36, 2.804, 14.533], [4.788, 8.552, 5.644], [6.087, 9.031, 12.978], [4.694, 5.99, 10.11], [4.737, 2.256, 7.411], [7.056, 0.106, 10.989], [1.644, 3.34, 8.942], [6.424, 5.077, 6.337], [4.341, 3.876, 16.535], [7.868, 8.067, 11.293], [0.556, 8.73, 12.732], [1.912, 2.508, 13.869], [8.926, 6.031, 8.201], [8.643, 1.626, 9.139], [3.774, 10.405, 6.917], [6.571, 9.094, 11.457], [8.672, 6.631, 11.38], [4.245, 7.67, 8.148], [7.83, 5.786, 5.836], [5.336, 8.551, 10.49], [1.404, 4.589, 6.7], [0.888, 3.918, 15.664], [10.042, 10.034, 12.53], [8.938, 6.659, 6.691], [8.978, 0.225, 6.919], [8.866, 9.816, 13.576], [2.813, 1.052, 8.998], [2.081, 8.021, 10.492], [2.599, 2.46, 9.893], [1.903, 2.16, 11.284], [3.754, 4.991, 10.938], [8.534, 6.289, 12.943], [8.029, 9.513, 7.477], [2.983, 4.027, 17.473], [9.712, 1.378, 22.906], [4.464, 9.211, 21.804], [0.965, 7.772, 23.329], [6.212, 1.376, 22.906], [9.072, 10.327, 15.592], [9.712, 6.627, 22.904], [7.958, 9.383, 19.599], [2.714, 8.095, 21.512], [7.961, 9.214, 21.808], [2.713, 6.624, 22.902], [4.491, 4.317, 19.732], [0.959, 5.332, 23.271], [0.963, 3.961, 21.803], [1.112, 2.839, 18.01], [7.958, 5.334, 23.278], [4.409, 8.096, 18.073], [0.869, 9.46, 19.59], [7.964, 2.526, 23.332], [3.033, 0.199, 12.712], [6.213, 2.847, 21.516], [4.423, 9.685, 19.6], [7.964, 7.775, 23.332], [4.462, 7.772, 23.33], [7.961, 3.964, 21.806], [0.998, 1.51, 19.582], [6.118, 5.526, 19.152], [7.891, 8.181, 17.773], [7.966, 1.441, 19.334], [2.713, 2.844, 21.511], [4.46, 2.523, 23.33], [10.047, 5.551, 16.091], [7.958, 0.085, 23.28], [9.701, 0.125, 21.321], [6.18, 9.572, 17.595], [2.719, 7.864, 13.685], [0.965, 2.523, 23.33], [2.708, 0.12, 21.32], [2.822, 5.478, 19.166], [7.814, 4.271, 19.539], [6.117, 7.046, 17.631], [2.476, 0.145, 19.187], [1.193, 4.109, 19.619], [9.906, 1.839, 17.684], [8.048, 8.478, 15.69], [0.963, 9.211, 21.804], [9.711, 8.099, 21.516], [6.208, 0.124, 21.32], [0.959, 0.082, 23.273], [4.462, 3.962, 21.803], [2.709, 5.37, 21.319], [5.64, 1.583, 18.056], [5.671, 4.401, 17.335], [6.213, 6.624, 22.905], [6.207, 5.373, 21.318], [6.371, 0.229, 19.291], [9.828, 7.04, 17.431], [8.393, 4.817, 15.622], [4.463, 0.081, 23.276], [10.131, 1.548, 15.138], [6.214, 8.097, 21.517], [2.654, 9.254, 17.727], [9.7, 5.374, 21.319], [5.536, 0.726, 16.263], [9.705, 0.437, 19.178], [9.712, 2.848, 21.516], [2.713, 1.375, 22.903], [9.757, 5.732, 19.287], [4.462, 5.33, 23.275], [8.014, 6.749, 19.237], [9.41, 9.742, 17.506], [4.467, 6.855, 19.6], [8.267, 4.475, 13.681], [0.466, 0.792, 12.87], [4.613, 8.445, 14.177], [4.087, 4.804, 15.081], [2.022, 5.059, 13.679], [10.004, 4.427, 17.761], [2.924, 6.78, 17.567], [7.458, 0.991, 15.848], [4.291, 9.806, 15.55], [2.565, 9.008, 11.956], [0.614, 6.709, 14.631], [2.445, 10.323, 16.098], [7.452, 7.765, 13.94], [4.592, 2.429, 15.833], [1.131, 8.005, 18.094], [2.35, 1.283, 17.443], [7.847, 3.014, 17.528]]}, "notes_on_the_results": {"known_limit": "Where our DFT code holds a lanthanide's 4f shell in the core, it uses pslibrary's PAW files with an added f projector. That projector was set by agreement with VASP, so a repeat in VASP isn't wholly independent. "}, "run_times": ["melt and quench of 2 cells with the learned potential PET-MAD, 64 runs (161 atoms): 2,188 to 4,863 s each on 4 vCPUs (AMD EPYC, Intel Xeon).", "r²SCAN relaxation in our DFT code, 128 runs (161 atoms): 121 to 919 s each on 16 vCPUs (AMD EPYC, Intel Xeon).", "HSE06 single point in our DFT code, 4 runs (161 atoms): 596 to 662 s each on 16 vCPUs (AMD EPYC)."]}